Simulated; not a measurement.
{"material": "amorphous SiO₂/largely crystalline HfO₂ with an oxide layer of 75% P and 25% Ba", "family": "dipole layers between amorphous silica and largely crystalline hafnia", "design": {"dopant": "P", "codopant": "Ba", "share": 25}, "added_cations_1e14_per_cm2": {"Ba": 1.81, "P": 5.44}, "method": "Learned potentials made this structure. NEP89 quenched the two films, and PET-MAD relaxed them, and then, with every mass set to 25 u, melted the middle of the stack at 5000 K, held it at 3200 K for 4.5 ps, cooled it to 1400 K in 9 ps and then to 100 K, and relaxed it. r²SCAN at 500 eV (PAW, Γ point, dipole correction) then relaxed it for up to 12 steps, towards 0.12 eV/Å. Atoms tagged 0 stayed where the potentials put them, and those tagged 2 moved as one body. The undoped stacks' and crystalline oxides' values were calculated beforehand in the DFT code, with the same PAW files. A threshold shift is the vacuum step of a blank, which is the same stack with a layer of HfO₂, less this stack's. In trials with P alone, no chain of bonds joined the silica to the hafnia in 3 of 16 cells. The shift of such a cell is that of two separate faces with the oxide between them, and not of a bonded gate stack.", "check_against_measurements": "This method missed its check: for six elements, differences between mean shifts were 0.32 V off, where 0.25 was allowed and predicting no change gives 0.44. That supports a large change's direction, and not its size. The other quantities are unchecked. No measured shift was compared for Ba. No measured shift was compared for P.", "limits": "There is no silicon channel, gate metal or fixed charge, and the layer was put at the interface by hand. The potentials have no explicit long-range electrostatics. PET-MAD's energies favour large dipoles more than r²SCAN's do, so it probably exaggerates differences between layers. The slab's free faces can set its gap. The melt's height is fixed by an assumed volume for each oxide, which the added thickness mostly repeats.", "note": "This is one small glass. Its step scatters from glass to glass by 0.6 to 1.2 V, depending on the layer, so only the mean of many is a prediction. A state's shares are as the DFT code divides it among the atoms, and another division would give other shares.", "zero_of_the_shifts": "The blank only adds HfO₂ to HfO₂, which should shift nothing, yet its vacuum step lies 0.26 ± 0.05 V from that of the stack with no layer, for an unknown cause. So the zero of these shifts is unsure by about that much, and those from the blank were mostly more negative than the measured ones.", "threshold_shift_of_all_cells_V": {"mean": -0.817, "standard_error": 0.097, "cells": 127, "mean_from_the_stack_with_no_layer": -0.553}, "r2SCAN": {"vacuum_step_hafnia_less_silica_eV": -3.413, "slab_gap_eV": 2.255, "highest_filled_state_shares": {"O": 0.94, "Si": 0.04, "Hf": 0.0, "P": 0.0, "Ba": 0.02}, "lowest_empty_state_shares": {"O": 0.4, "Si": 0.0, "Hf": 0.6, "P": 0.0, "Ba": 0.0}, "threshold_shift_V": 2.311, "largest_force_left_eV_per_angstrom": 0.112, "dopants": {"Ba": {"effective_coordination_number": 4.63, "oxygen_bond_angstrom": 2.665, "share_of_its_oxygens_on_Si": 0.45, "share_of_its_oxygens_on_Hf": 0.36}, "P": {"effective_coordination_number": 3.84, "oxygen_bond_angstrom": 1.537, "share_of_its_oxygens_on_Si": 0.14, "share_of_its_oxygens_on_Hf": 0.64}}, "Si_O_Si_bridges": 46, "oxygens_on_one_Si": 5, "O_O_bonds": 0}, "structure_from_the_learned_potentials": {"cell_angstrom": [10.5, 10.5, 30.0], "elements": "O Si O Si O O Si Si O Si O Si O O O O Si O O O O Si Si O O O Si O O O O O Si O O O O Si O O O O Si O O Si Si Si O O O Si O O Si O O O O O O Si Si O O O O O Si Si Si Si O O O O O Hf O Hf O Hf O O O O Hf O O O Hf O O O Hf Hf O O O O O Hf O O O Hf O O O O O Hf Hf Hf Hf Hf Hf O O Hf O O O O Hf Hf O Hf O O Hf O Hf O O O O Hf Hf Hf O O O O P O O O O O O O P O O O P O Ba O P Ba O O P O P O O", "tags": "1100011110000011101010000110011010101000100101000000110010011111111111001212111211112212122112111112212212221221121221222122121222221111221212111111111111111111111111111", "positions_angstrom": [[2.87, 6.926, 14.66], [7.163, 2.813, 11.051], [5.775, 4.204, 5.445], [0.482, 7.724, 6.088], [7.397, 4.171, 7.455], [2.798, 3.731, 9.902], [5.456, 9.762, 10.577], [1.452, 8.75, 11.996], [5.67, 3.167, 11.647], [7.151, 4.893, 6.008], [1.87, 5.605, 8.324], [2.647, 4.184, 8.334], [4.549, 8.046, 6.346], [10.038, 4.964, 7.32], [6.962, 2.515, 9.51], [6.016, 5.578, 10.546], [6.132, 6.944, 9.752], [0.224, 9.252, 5.544], [7.628, 7.602, 9.551], [6.677, 8.81, 7.459], [5.399, 10.31, 12.027], [1.114, 0.074, 5.997], [10.056, 5.0, 5.689], [2.691, 8.866, 8.249], [0.391, 0.531, 7.365], [1.271, 4.8, 11.8], [2.703, 4.006, 11.518], [0.072, 7.45, 7.664], [1.223, 1.496, 5.215], [10.287, 5.93, 9.877], [0.036, 1.894, 11.921], [8.544, 4.627, 5.184], [2.815, 9.807, 9.594], [0.797, 4.043, 5.208], [2.804, 2.848, 12.599], [3.434, 2.932, 5.5], [6.856, 10.123, 9.795], [5.918, 7.465, 6.977], [4.088, 4.281, 7.599], [10.306, 6.548, 5.206], [2.58, 8.813, 10.857], [8.363, 1.619, 7.55], [0.286, 5.98, 8.344], [7.83, 1.595, 11.921], [2.669, 10.062, 6.05], [8.205, 4.824, 12.958], [9.507, 0.617, 8.172], [7.537, 9.067, 8.805], [5.611, 6.534, 8.27], [2.092, 7.518, 6.036], [8.942, 9.605, 8.277], [4.738, 3.371, 6.402], [8.912, 3.416, 13.569], [9.791, 1.088, 9.688], [7.131, 2.637, 7.94], [1.788, 3.089, 7.462], [9.378, 5.845, 12.446], [5.706, 2.26, 7.173], [6.842, 6.506, 6.04], [6.552, 5.149, 13.043], [4.297, 10.407, 9.601], [9.148, 2.031, 12.763], [5.503, 4.804, 11.855], [5.27, 8.121, 10.442], [3.909, 5.077, 12.001], [0.32, 9.872, 11.676], [4.36, 9.088, 14.564], [1.78, 0.56, 9.91], [0.412, 0.746, 10.796], [0.143, 5.936, 11.462], [1.808, 2.898, 5.824], [3.081, 8.616, 6.684], [6.581, 4.265, 16.047], [2.032, 8.983, 24.812], [9.039, 3.162, 21.264], [5.532, 8.981, 24.808], [2.083, 10.239, 21.196], [0.165, 7.393, 20.824], [2.361, 7.618, 20.412], [3.783, 2.583, 24.374], [10.151, 1.904, 19.231], [3.628, 3.057, 21.004], [5.242, 1.833, 17.84], [8.926, 0.404, 21.182], [3.785, 4.053, 22.983], [7.285, 4.052, 22.992], [5.447, 4.083, 17.741], [2.041, 6.54, 24.756], [5.01, 7.652, 20.453], [0.282, 4.056, 22.995], [7.282, 2.579, 24.378], [2.874, 0.921, 15.649], [3.651, 3.326, 19.06], [9.032, 6.539, 24.763], [3.857, 6.081, 20.146], [0.283, 3.799, 20.547], [1.727, 2.303, 20.77], [9.196, 0.868, 13.978], [2.164, 4.858, 21.077], [2.036, 3.732, 24.804], [7.286, 1.326, 22.792], [3.795, 9.216, 20.698], [3.791, 6.581, 22.798], [0.275, 1.33, 22.797], [9.806, 7.148, 18.93], [5.535, 5.17, 23.28], [0.28, 9.301, 22.998], [7.285, 6.579, 22.801], [7.206, 6.442, 20.134], [3.781, 9.301, 22.991], [9.03, 3.73, 24.812], [10.171, 2.823, 17.396], [3.066, 2.225, 17.399], [3.784, 7.832, 24.384], [0.336, 0.617, 20.547], [0.282, 7.834, 24.391], [9.032, 5.171, 23.288], [0.324, 2.365, 15.281], [5.534, 1.287, 24.744], [7.283, 7.831, 24.388], [3.781, 1.326, 22.792], [1.532, 3.371, 17.245], [7.285, 9.298, 22.994], [5.534, 6.537, 24.757], [7.654, 1.936, 20.75], [0.281, 2.583, 24.382], [7.164, 3.726, 18.999], [5.534, 10.415, 23.275], [0.285, 6.582, 22.806], [9.03, 8.982, 24.816], [2.031, 10.418, 23.281], [5.53, 3.729, 24.804], [7.16, 8.235, 20.868], [0.0, 9.319, 19.558], [5.384, 1.933, 20.453], [9.708, 5.564, 20.948], [2.031, 1.291, 24.748], [9.031, 10.419, 23.282], [8.371, 5.398, 19.06], [2.036, 5.172, 23.282], [4.568, 5.718, 18.357], [9.029, 1.288, 24.755], [8.007, 8.867, 19.138], [4.975, 4.713, 21.096], [7.908, 5.05, 16.006], [5.648, 9.875, 21.295], [0.815, 7.306, 11.958], [7.808, 6.058, 17.181], [4.363, 10.491, 19.135], [8.101, 4.077, 11.365], [9.142, 1.169, 16.533], [9.623, 8.99, 17.139], [9.417, 8.655, 18.537], [2.096, 9.035, 13.48], [0.521, 10.405, 15.335], [4.052, 3.487, 16.317], [1.852, 10.411, 16.193], [10.18, 4.392, 18.774], [4.75, 1.291, 13.668], [9.04, 4.096, 16.426], [9.98, 1.105, 15.274], [2.018, 4.512, 14.647], [9.052, 8.195, 21.516], [8.266, 5.61, 14.649], [3.06, 8.399, 14.586], [2.305, 8.95, 16.014], [5.507, 1.038, 19.129], [6.984, 0.702, 19.182], [1.649, 0.417, 17.619]]}, "structure_after_r2SCAN": {"cell_angstrom": [10.5, 10.5, 30.0], "elements": "O Si O Si O O Si Si O Si O Si O O O O Si O O O O Si Si O O O Si O O O O O Si O O O O Si O O O O Si O O Si Si Si O O O Si O O Si O O O O O O Si Si O O O O O Si Si Si Si O O O O O Hf O Hf O Hf O O O O Hf O O O Hf O O O Hf Hf O O O O O Hf O O O Hf O O O O O Hf Hf Hf Hf Hf Hf O O Hf O O O O Hf Hf O Hf O O Hf O Hf O O O O Hf Hf Hf O O O O P O O O O O O O P O O O P O Ba O P Ba O O P O P O O", "tags": "1100011110000011101010000110011010101000100101000000110010011111111111001212111211112212122112111112212212221221121221222122121222221111221212111111111111111111111111111", "positions_angstrom": [[2.896, 6.829, 14.608], [7.168, 2.769, 11.049], [5.775, 4.204, 5.445], [0.482, 7.724, 6.088], [7.397, 4.171, 7.455], [2.825, 3.722, 9.896], [5.463, 9.736, 10.577], [1.457, 8.714, 11.979], [5.689, 3.147, 11.661], [7.151, 4.893, 6.008], [1.87, 5.605, 8.324], [2.647, 4.184, 8.334], [4.549, 8.046, 6.346], [10.038, 4.964, 7.32], [6.959, 2.512, 9.51], [6.05, 5.571, 10.561], [6.144, 6.933, 9.747], [0.224, 9.252, 5.544], [7.633, 7.599, 9.547], [6.677, 8.81, 7.459], [5.419, 10.252, 12.041], [1.114, 0.074, 5.997], [10.056, 5.0, 5.689], [2.691, 8.866, 8.249], [0.391, 0.531, 7.365], [1.309, 4.788, 11.796], [2.735, 3.993, 11.502], [0.072, 7.45, 7.664], [1.223, 1.496, 5.215], [10.283, 5.904, 9.881], [0.043, 1.863, 11.936], [8.544, 4.627, 5.184], [2.819, 9.791, 9.592], [0.797, 4.043, 5.208], [2.803, 2.826, 12.583], [3.434, 2.932, 5.5], [6.856, 10.116, 9.799], [5.918, 7.465, 6.977], [4.088, 4.281, 7.599], [10.306, 6.548, 5.206], [2.583, 8.78, 10.844], [8.363, 1.619, 7.55], [0.286, 5.98, 8.344], [7.827, 1.538, 11.904], [2.669, 10.062, 6.05], [8.23, 4.751, 12.956], [9.507, 0.617, 8.172], [7.537, 9.067, 8.805], [5.611, 6.534, 8.27], [2.092, 7.518, 6.036], [8.942, 9.605, 8.277], [4.738, 3.371, 6.402], [8.88, 3.324, 13.594], [9.798, 1.074, 9.696], [7.131, 2.637, 7.94], [1.788, 3.089, 7.462], [9.423, 5.754, 12.475], [5.706, 2.26, 7.173], [6.842, 6.506, 6.04], [6.59, 5.117, 13.052], [4.298, 10.396, 9.628], [9.141, 1.963, 12.749], [5.534, 4.786, 11.859], [5.273, 8.101, 10.439], [3.941, 5.046, 12.014], [0.338, 9.854, 11.688], [4.388, 8.988, 14.568], [1.793, 0.546, 9.927], [0.42, 0.721, 10.795], [0.16, 5.9, 11.459], [1.808, 2.898, 5.824], [3.081, 8.616, 6.684], [6.514, 4.29, 16.037], [2.035, 8.788, 24.815], [9.064, 2.946, 21.319], [5.536, 8.786, 24.811], [2.087, 10.073, 21.206], [0.169, 7.224, 20.843], [2.361, 7.458, 20.46], [3.786, 2.388, 24.377], [10.084, 1.72, 19.235], [3.619, 2.887, 20.984], [5.248, 1.707, 17.845], [8.931, 0.192, 21.187], [3.789, 3.858, 22.986], [7.288, 3.856, 22.995], [5.415, 3.947, 17.706], [2.045, 6.345, 24.759], [5.014, 7.495, 20.474], [0.285, 3.86, 22.998], [7.285, 2.384, 24.381], [2.835, 0.804, 15.617], [3.633, 3.141, 19.066], [9.035, 6.344, 24.766], [3.853, 5.931, 20.175], [0.27, 3.638, 20.544], [1.71, 2.132, 20.768], [9.197, 0.771, 13.946], [2.16, 4.678, 21.096], [2.039, 3.536, 24.807], [7.29, 1.131, 22.795], [3.798, 9.064, 20.693], [3.794, 6.386, 22.8], [0.278, 1.134, 22.8], [9.848, 6.97, 18.941], [5.538, 4.975, 23.283], [0.283, 9.106, 23.001], [7.289, 6.384, 22.804], [7.228, 6.306, 20.126], [3.784, 9.106, 22.994], [9.034, 3.535, 24.815], [10.126, 2.664, 17.378], [3.039, 2.058, 17.379], [3.787, 7.637, 24.387], [0.338, 0.453, 20.534], [0.286, 7.639, 24.394], [9.036, 4.976, 23.29], [0.3, 2.238, 15.298], [5.537, 1.092, 24.747], [7.286, 7.636, 24.391], [3.785, 1.131, 22.795], [1.502, 3.19, 17.3], [7.288, 9.103, 22.996], [5.537, 6.342, 24.76], [7.693, 1.738, 20.739], [0.284, 2.388, 24.385], [7.15, 3.605, 18.962], [5.537, 10.22, 23.278], [0.288, 6.387, 22.809], [9.034, 8.787, 24.819], [2.034, 10.223, 23.284], [5.533, 3.534, 24.807], [7.184, 8.085, 20.837], [0.047, 9.129, 19.589], [5.404, 1.79, 20.46], [9.698, 5.382, 20.952], [2.034, 1.096, 24.751], [9.034, 10.223, 23.284], [8.369, 5.254, 19.021], [2.039, 4.976, 23.285], [4.53, 5.553, 18.389], [9.032, 1.093, 24.758], [8.073, 8.708, 19.118], [4.968, 4.549, 21.11], [7.896, 4.983, 16.009], [5.649, 9.727, 21.293], [0.79, 7.286, 11.958], [7.864, 6.003, 17.18], [4.348, 10.374, 19.147], [8.125, 4.016, 11.376], [9.121, 0.994, 16.505], [9.739, 8.817, 17.148], [9.487, 8.479, 18.534], [2.135, 8.966, 13.46], [0.508, 10.275, 15.291], [4.028, 3.325, 16.311], [1.832, 10.272, 16.16], [10.158, 4.22, 18.78], [4.689, 1.236, 13.615], [8.933, 3.932, 16.474], [9.965, 0.968, 15.248], [2.003, 4.414, 14.584], [9.054, 8.016, 21.542], [8.315, 5.527, 14.675], [3.091, 8.299, 14.544], [2.308, 8.828, 15.988], [5.503, 0.907, 19.127], [6.967, 0.526, 19.171], [1.623, 0.26, 17.596]]}, "run_times": ["melt and quench of 2 cells with the learned potential PET-MAD, 64 runs (169 atoms): 2,009 to 7,471 s each on 4 vCPUs (AMD EPYC, Intel Xeon).", "r²SCAN relaxation, 128 runs (169 atoms): 152 to 1,384 s each on 16 vCPUs (AMD EPYC, Intel Xeon).", "HSE06 single point, 4 runs (169 atoms): 619 to 763 s each on 16 vCPUs (AMD EPYC)."]}